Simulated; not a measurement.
{"material": "amorphous HfO₂", "defect": "Mg in place of Hf", "method": "These results are calculated by density functional theory, in the hybrid HSE06 unless a key names another functional. The film is modelled by 6 periodic cells, with no surface, which were chosen from 12 for a low energy and a wide gap. First the learned potential PET-MAD-S 1.6 quenched them from the melt at about 70 K/ps, with springs to keep hot anions from pairing. r²SCAN then aged each by keeping whichever of over 100 local disturbances lowered it, and r²SCAN+rVV10 relaxed it to zero stress. Plain r²SCAN then relaxed its atoms once more. Each site is a random Hf atom of a cell. The film only relaxes about the defect, and isn't melted or annealed with it, so an impurity that was there during growth may be bonded otherwise. Our plane-wave PAW DFT code relaxed each charge at fixed volume and spin, first in r²SCAN (500 eV) from distorted starts and from the neighbouring charges' structures, and then in HSE06 (450 eV) from the best of those, at Γ. Spin–orbit coupling and zero-point motion are left out. Charged cells have Kumagai and Oba's correction, and vertical levels that of Gake et al., both in our own code, with the film's dielectric constants from perturbation theory in r²SCAN, at Γ in one to three of its cells.", "known_error": "In our tests, mostly on vacancies, H and main-group guests in oxides and nitrides, a site's thermodynamic level in HSE06 moved by 0.05 eV in VASP at the same structures (root mean square), by 0.2 in a cell four times as large, and by 0.2 with 60% more starts, which moved a mean of six sites by 0.1. Most hardly moved, and a few by 1 eV or more. Those starts moved HSE06's vertical levels by 0.4 eV, and formation energies in both HSE06 and r²SCAN by 0.2, apart from two sites in Si₃N₄. Where we compared them, HSE06's gaps of such cells lay from about 1.5 eV under measured ones (SiO₂ and AlN) to about 1 over (Nb₂O₅), so whether a level near an edge is in a real film's gap isn't settled.", "check_against_measurements": "In HSE06, eleven vertical levels in amorphous oxides were 0.9 eV from measured absorption, photoemission and detrapping energies (root mean square), which misses our bar of 0.6, though an absorption also has the attraction that these leave out. The error in a change was 1.2 eV, against 2.1 for predicting none. HSE06's thermodynamic levels in two silicate glasses failed against redox potentials in melts: under 80% of pairs were in order, and changes were worse than predicting none. A melt compensates each charge and these cells don't, and the errors follow the defect's charge, by about 1 eV for each unit.", "definitions": "A level is the Fermi level at which two relaxed charges are equal in energy, whatever barrier lies between them. A vertical level keeps the atoms of its first charge, and has no attraction between electron and hole. Each method's edges are its own highest filled and lowest empty levels of the same cell with nothing added. They can be tail states, and they and the film's own traps can lie on the miscoordinated atoms that a fast quench leaves. U is the level at which a charge gains an electron less that at which it loses one. It is given only at sites where every carrier is on or beside the defect, and the spin on the Mg changes in both steps with no bond between anions made or broken, so its mean needn't be the difference of the mean levels. A carrier counts as spread if under about half of it lies in a sphere of 15 atoms' volume. So small a cell can't hold a shallow, hydrogen-like state. A state with no unpaired electron is spin-restricted. Each method has its own state of each charge, which is the lowest that it found, except that one with a spread carrier has to be 0.7 eV lower to count, and one with a carrier trapped elsewhere 0.5 eV. Charges that weren't tried can be lower, as the film itself can trap further carriers. A bond is any contact within 0.45 Å of the covalent radii's sum that no third atom bridges at over 80°. Formation energies have the Fermi level at the method's own valence edge, and exchange atoms with hcp Mg and hcp Hf. They leave out what the glass itself gained, where undoing the defect shows a gain. If the Mg held all the change, its formal valence would be the charge plus 4. An atom's spin or share is that in its Voronoi cell.", "charges_tried": ["0", "−1", "−2"], "site": "4 of 6", "place_angstrom": [2.88, 9.16, 7.96], "bonds_of_the_Hf_that_was_there_in_r2scan": "O at 1.94, O at 1.97, O at 2.08, O at 2.18, O at 2.37, O at 2.40, O at 2.56 Å", "the_host_cells_atoms_by_number_of_bonds_in_r2scan": {"Hf": {"5": 1, "6": 12, "7": 23}, "O": {"2": 1, "3": 48, "4": 23}}, "structure_before_relaxing_made_from_the_r2scan_host": {"lattice_angstrom": [[10.731, 0.354, -0.204], [0.352, 11.184, -0.263], [-0.196, -0.263, 11.079]], "positions_angstrom": {"Hf1": [8.15, 4.39, 10.36], "Hf2": [6.52, 8.17, 0.96], "Hf3": [5.05, 9.75, 4.28], "Hf4": [5.68, 4.62, 1.51], "Hf5": [9.13, 2.59, 6.93], "Hf6": [9.93, 0.0, 9.22], "Hf7": [9.82, 0.9, 3.98], "Hf8": [9.76, 9.43, 1.29], "Hf9": [4.0, 7.22, 2.78], "Hf10": [4.37, 0.43, 7.4], "Hf11": [1.1, 4.89, 3.71], "Hf12": [6.21, 9.71, 9.57], "Hf13": [6.88, 1.65, 9.15], "Hf14": [8.8, 4.62, 2.67], "Hf15": [0.75, 5.02, 8.54], "Hf16": [2.84, 2.95, 1.49], "Hf17": [4.22, 3.53, 9.6], "Hf18": [8.93, 1.56, 1.19], "Hf19": [5.09, 0.73, 1.25], "Hf20": [7.72, 10.66, 6.11], "Hf21": [0.79, 6.07, 0.69], "Hf22": [3.02, 6.62, 5.92], "Hf23": [1.5, 8.84, 3.81], "Hf24": [3.48, 6.77, 10.52], "Hf25": [1.32, 0.41, 6.57], "Hf26": [8.81, 7.66, 9.38], "Hf27": [3.44, 3.35, 5.3], "Hf28": [8.58, 8.11, 4.08], "Hf29": [6.67, 1.88, 3.67], "Hf30": [6.2, 4.93, 4.94], "Hf31": [9.03, 5.56, 6.01], "Hf32": [1.25, 0.03, 1.23], "Hf33": [10.7, 8.42, 6.75], "Hf34": [1.67, 1.64, 9.66], "Hf35": [5.88, 6.75, 8.15], "O36": [5.63, 9.95, 0.49], "O37": [5.1, 6.67, 1.01], "O38": [7.47, 6.11, 9.5], "O39": [10.81, 1.42, 2.28], "O40": [2.19, 3.48, 8.79], "O41": [7.95, 0.95, 5.09], "O42": [9.07, 11.05, 2.36], "O43": [10.54, 1.93, 5.62], "O44": [8.76, 2.49, 3.21], "O45": [7.03, 6.04, 6.59], "O46": [2.13, 6.72, 3.82], "O47": [0.91, 9.97, 7.49], "O48": [4.83, 2.74, 2.04], "O49": [7.5, 5.55, 1.09], "O50": [7.88, 6.13, 4.14], "O51": [3.53, 10.28, 5.97], "O52": [2.49, 0.38, 8.3], "O53": [5.38, 7.78, 9.98], "O54": [5.5, 0.1, 5.78], "O55": [1.67, 4.58, 1.75], "O56": [1.22, 2.21, 0.44], "O57": [6.34, -0.13, 8.14], "O58": [2.55, 7.16, 1.2], "O59": [5.06, 2.26, 8.2], "O60": [8.18, 8.28, 2.1], "O61": [4.12, 7.58, 7.42], "O62": [6.98, 1.55, 1.65], "O63": [10.22, 4.3, 7.11], "O64": [2.44, 3.2, 3.6], "O65": [2.91, 1.73, 6.24], "O66": [9.73, 9.28, 8.5], "O67": [1.78, 5.71, 10.11], "O68": [10.23, 11.03, 0.0], "O69": [3.05, 0.75, 1.72], "O70": [9.72, 6.76, 7.74], "O71": [7.91, 3.78, 5.74], "O72": [10.1, 5.19, 10.02], "O73": [3.5, 1.85, 10.62], "O74": [8.49, 0.78, 7.7], "O75": [9.36, 9.54, 5.64], "O76": [4.84, 5.41, 3.28], "O77": [4.58, 10.01, 8.48], "O78": [1.73, 8.3, 5.84], "O79": [1.09, 10.66, 4.57], "O80": [3.34, 9.27, 3.18], "O81": [6.86, 3.97, 3.11], "O82": [3.91, 4.5, 0.41], "O83": [5.89, 0.49, 10.49], "O84": [5.64, 8.46, 2.71], "O85": [1.08, 9.51, 1.84], "O86": [5.39, 2.95, 4.89], "O87": [10.1, 4.61, 4.29], "O88": [6.19, 3.38, 10.49], "O89": [7.15, 8.39, 8.21], "O90": [10.33, 7.99, -0.09], "O91": [2.65, 8.36, 9.71], "O92": [4.42, 7.64, 4.81], "O93": [6.98, 9.12, 4.89], "O94": [10.78, 1.75, 8.21], "O95": [1.06, -0.29, 10.27], "O96": [4.49, 5.06, 6.08], "O97": [8.91, 12.51, 9.95], "O98": [8.02, 9.16, -0.31], "O99": [4.52, 5.47, 9.13], "O100": [-0.42, 8.39, 3.39], "O101": [1.52, 6.6, 7.56], "O102": [5.43, 0.21, 3.24], "O103": [2.0, 4.79, 5.6], "O104": [8.94, 3.34, 11.97], "O105": [10.29, 6.02, 2.15], "O106": [8.04, 3.32, 8.59], "O107": [10.03, 7.14, 5.25], "Mg108": [2.88, 9.16, 7.96]}}, "gap_in_hse06_ev": 5.55, "gap_in_r2scan_ev": 4.42, "levels": [{"charges": "0/−1", "above_valence_edge_in_hse06_ev": 1.76, "below_conduction_edge_in_hse06_ev": 3.79, "above_valence_edge_in_r2scan_ev": 0.85, "notes_on_hse06": ["Here a carrier lies mainly on the film's atoms beyond the defect's first neighbours at charge 0, in a trap that the film has anyway or that the defect made."]}, {"charges": "−1/−2", "above_valence_edge_in_hse06_ev": 1.52, "below_conduction_edge_in_hse06_ev": 4.03, "above_valence_edge_in_r2scan_ev": 0.74, "notes_on_hse06": ["Here the spin changes on the atoms beside the Mg, and hardly on the Mg itself."]}, {"charges": "0/−2", "above_valence_edge_in_hse06_ev": 1.64, "below_conduction_edge_in_hse06_ev": 3.91, "above_valence_edge_in_r2scan_ev": 0.79, "notes_on_hse06": ["Here a carrier lies mainly on the film's atoms beyond the defect's first neighbours at charge 0, in a trap that the film has anyway or that the defect made."]}], "vertical_levels": [{"from_charge": "−1", "to_charge": "−2", "above_valence_edge_in_hse06_ev": 3.11, "below_conduction_edge_in_hse06_ev": 2.44}], "states_in_hse06": [{"charge": "0", "unpaired_electrons": 0, "carriers": "some trapped elsewhere in the film", "lowest_of_the_charges_tried_at_fermi_levels": "below 1.64 eV", "formation_energy_in_r2scan_ev": 5.86, "bonds_of_the_added_Mg": "O at 1.86, O at 1.94, O at 2.00, O at 2.08, O at 2.10 Å", "new_bonds_between_anions": ["O61–O92 at 1.45 Å"], "trapped_pairs": [{"what": "two holes, in a new bond", "mainly_on": [{"atom": "O61", "from_the_added_atom_angstrom": 3.5, "bonds": "O at 1.45, Hf at 2.11, Hf at 2.18 Å"}, {"atom": "O92", "from_the_added_atom_angstrom": 4.5, "bonds": "O at 1.45, Hf at 2.18, Hf at 2.50, Hf at 2.85 Å"}]}], "other_minima": [{"uncorrected_energy_over_this_in_hse06_ev": 0.6, "unpaired_electrons": 0, "carriers": "on or beside the defect"}, {"uncorrected_energy_over_this_in_hse06_ev": 0.61, "unpaired_electrons": 2}, {"uncorrected_energy_over_this_in_hse06_ev": 0.76, "unpaired_electrons": 2}], "unpaired_electrons_tried_in_either_method": [0, 2], "starts": {"HSE06": 6, "r²SCAN": 28}, "largest_force_ev_per_angstrom": 0.023, "relaxed_positions_of_atoms_that_moved_over_0.15_angstrom": {"Hf12": [6.06, 9.71, 9.52], "Hf22": [2.86, 6.56, 5.98], "Hf25": [1.5, 0.18, 6.42], "O43": [10.6, 1.77, 5.76], "O46": [2.27, 6.63, 3.87], "O51": [3.62, 10.41, 5.71], "O52": [2.44, 0.56, 8.24], "O61": [4.49, 7.59, 6.85], "O78": [1.64, 8.26, 5.71], "O79": [1.1, 10.61, 4.4], "O80": [3.42, 9.06, 3.33], "O91": [2.63, 8.33, 9.87], "O92": [4.64, 7.69, 5.4], "O94": [10.54, 1.94, 8.52], "O97": [8.78, 12.46, 10.02], "O99": [4.46, 5.52, 8.99], "O100": [-0.39, 8.24, 3.3], "Mg108": [2.56, 9.83, 8.77]}}, {"charge": "−1", "unpaired_electrons": 1, "carriers": "on or beside the defect", "formation_energy_in_r2scan_ev": 6.71, "correction_included_in_hse06_ev": 0.32, "bonds_of_the_added_Mg": "O at 1.92, O at 1.98, O at 1.99, O at 2.06, O at 2.10 Å", "atoms_with_most_spin": [{"atom": "O91", "spin": 0.9, "from_the_added_atom_angstrom": 2.0, "bonds": "Mg at 1.98, Hf at 2.06 Å"}], "other_minima": [{"uncorrected_energy_over_this_in_hse06_ev": 0.26, "unpaired_electrons": 1}, {"uncorrected_energy_over_this_in_hse06_ev": 0.27, "unpaired_electrons": 1, "carriers": "some trapped elsewhere in the film"}], "unpaired_electrons_tried_in_either_method": [1], "starts": {"HSE06": 4, "r²SCAN": 11}, "largest_force_ev_per_angstrom": 0.025, "relaxed_positions_of_atoms_that_moved_over_0.15_angstrom": {"Hf12": [6.04, 9.71, 9.51], "Hf22": [3.06, 6.75, 6.04], "Hf24": [3.59, 6.57, 10.6], "Hf25": [1.47, 0.2, 6.4], "O43": [10.55, 1.76, 5.74], "O51": [3.57, 10.39, 5.73], "O52": [2.42, 0.58, 8.23], "O61": [4.22, 7.43, 7.47], "O77": [4.43, 10.04, 8.47], "O78": [1.64, 8.3, 5.69], "O79": [1.1, 10.63, 4.38], "O91": [2.86, 8.42, 10.07], "O94": [10.55, 1.92, 8.52], "Mg108": [2.54, 9.82, 8.71]}}, {"charge": "−2", "unpaired_electrons": 0, "lowest_of_the_charges_tried_at_fermi_levels": "above 1.64 eV", "formation_energy_in_r2scan_ev": 7.45, "correction_included_in_hse06_ev": 0.84, "bonds_of_the_added_Mg": "O at 1.88, O at 1.94, O at 2.01, O at 2.12, O at 2.13 Å", "unpaired_electrons_tried_in_either_method": [0], "starts": {"HSE06": 2, "r²SCAN": 9}, "largest_force_ev_per_angstrom": 0.01, "relaxed_positions_of_atoms_that_moved_over_0.15_angstrom": {"Hf12": [6.05, 9.71, 9.49], "Hf22": [3.06, 6.76, 6.03], "Hf25": [1.46, 0.19, 6.4], "O43": [10.55, 1.76, 5.73], "O51": [3.56, 10.4, 5.71], "O52": [2.42, 0.57, 8.23], "O61": [4.22, 7.45, 7.46], "O78": [1.64, 8.3, 5.69], "O79": [1.08, 10.61, 4.39], "O91": [2.68, 8.48, 10.11], "O94": [10.56, 1.94, 8.5], "Mg108": [2.56, 9.79, 8.77]}}]}